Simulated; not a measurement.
{"formula": "Pd3In", "space_group": "I4/mmm", "property": "orbital make-up of the electronic states", "method": {"name": "r²SCAN, with Löwdin's projections of the states", "program": "our DFT code", "known_error": "In our tests on 61 crystals, our DFT code and VASP agreed within 0.05 eV on a centre and 1 point on a share nine times in ten, but another choice of orbitals often changes a share by 10 to 60% of itself, and typically moves a centre by 0.1 eV, or by 0.3 for an early metal's d and 0.7 for a metal's p."}, "notes": ["Our DFT code projects the states on free atoms' orbitals, made orthogonal by Löwdin's method, and our own script averages over energy, so counts and shares are approximate.", "A shell's centre is the mean energy of the middle 80% of its filled states, over all its element's atoms, and its marks are the means around their 10% and 90% points. Its count includes its share of the bonds, so a formally empty shell has one too.", "Energies are from the Fermi level, and states are counted down to −12 eV, or −17 for In 5s and In 5p. A shell may have gaps between its marks, so its centre is a mean and needn't be a level. Weight in a distant band can pull a mark far out, and the centre too.", "Densities of states are of both spins, and are converged to about 5%, except beside narrow peaks and in dips. Those at the Fermi level are averaged over about 0.1 eV, so beside a steep edge they take in its tail.", "The rest of the states lies in shells that aren't named, such as most elements' outer s, or in no orbital, as between the atoms. Most metals' empty p shells aren't projected on, so their neighbours' counts and shares take in part of that weight.", "These states are calculated without spin–orbit coupling, which would split In 5p."], "caution": "The crystal's structure or ground state is in some doubt; see the notes after the results.", "structure": {"cell": {"a": 4.122, "c": 7.527}, "sites": [["Pd", "2a", 0, 0, 0], ["Pd", "4d", 0, 0.5, 0.25], ["In", "2b", 0, 0, 0.5]], "relaxed_in": "r²SCAN", "starting_structure": "a calculated one from the Materials Project"}, "values": {"filled_shells": {"Pd 4d": {"electrons_per_atom": 9.4, "centre_eV": -2.56, "lower_mark_eV": -4.3, "upper_mark_eV": -0.8}, "In 5s": {"electrons_per_atom": 1.1, "centre_eV": -6.14, "lower_mark_eV": -7.7, "upper_mark_eV": -1.4}, "In 5p": {"electrons_per_atom": 1.9, "centre_eV": -3.58, "lower_mark_eV": -5.4, "upper_mark_eV": -0.9}}, "states_at_the_fermi_level_per_eV_per_atom": 0.34, "mean_states_per_eV_per_atom_in_ranges_from_the_fermi_level": {"−1.5 to 0 eV": 1.28, "−0.3 to 0 eV": 0.45, "0 to 0.3 eV": 0.31, "0 to 1.5 eV": 0.3}, "shares_at_the_fermi_level_percent": {"Pd 4d": 60, "In 5p": 21, "In 5s": 5, "the rest": 14}, "states_at_the_fermi_level_per_eV_per_atom_of_its_element": {"Pd 4d": 0.27, "In 5s": 0.07, "In 5p": 0.29}}, "ground_state": {"method": "r²SCAN", "program": "our DFT code", "energy_above_hull_meV_per_atom": 6, "magnetic_order": "none"}, "notes_on_the_results": {"notes": ["Within 1.5 eV of the Fermi level the density of states, per eV and atom and averaged over about 0.1 eV, is highest (2.59) at the lower end of that range. Within 1.5 eV of the Fermi level it is lowest (0.27) at +0.75 eV.", "The remaining notes are on the crystal's structure and ground state.", "The crystal lies 6 meV per atom above another structure of this formula, one from the Materials Project in space group I4/mmm too but with its atoms arranged differently."]}, "run_times": {"this_property": ["Our DFT code, r²SCAN single point with density of states (4 atoms, 10×10×10 k-mesh, 18×18×18 k-mesh for the density of states): 22 s on 4 vCPUs (AMD EPYC)."]}}